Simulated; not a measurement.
{"formula": "Ba3AlGe2", "space_group": "Pnma", "property": "barrier to an atom's migration", "of": {"atom": "Ba", "mechanism": "interstitial", "path": "the easiest"}, "method": {"name": "r²SCAN in a supercell, on paths from nudged elastic bands in the learned potential PET-OMat", "program": "The DFT code, with UPET 0.3.1 and ASE 3.30 for the paths", "known_error": ""}, "notes": ["The barrier is the least energy, above the lowest form of one isolated interstitial, at which the hops that were found join into an endless path. The energy to make the interstitial, its binding to other defects, and zero-point motion are left out.", "The supercell has 72 atoms and repeats every 13.3 Å, with the crystal's lattice held. The interstitial is neutral, since the crystal is a metal.", "The potential's own figures and the hops' lengths come from structures that the learned potential PET-OMat relaxed and DFT didn't. The potential was trained on PBE.", "PET-OMat takes no spins as input, and learned mostly from parallel ones.", "An element's sites are numbered in the order in which the structure lists them.", "The search follows a limited number of forms and hops, and can miss a lower path.", "Fixed settings of the search for hops, unless a run says otherwise: BFGS relaxes the defect's forms to 0.015 eV/Å or for 150 steps, whichever comes first. Each hop is first relaxed halfway along, in up to 5 of the roomiest ways past the atoms in between. Only hops that may bear on a barrier, and a few more, get a band, by one of those ways. Another way gets one only if its middle lies below that band's top, so a lower way can be missed. A band starts with 5 to 9 images between its ends, and has springs of 1 eV/Å² and the improved tangent. FIRE moves it to 0.3 eV/Å or for 25 steps, and then, with its top image climbing and looser limits for the others, to 0.04 eV/Å or for 80 steps. A band that passes a resting place is split there. A top image that hasn't settled is then moved on its own, by BFGS. A hop is given up if its ends relax to other places, if over 0.12 eV/Å is left on its top image, or if an atom jumps over 2.2 Å between images. In a larger cell BFGS relaxes each form and saddle to 0.01 eV/Å or for 110 steps, with a saddle kept from moving along its unstable mode, or along its band if none is found. It counts as lost there if its fastest atom's distance to one of its 4 nearest neighbours changes by over 0.3 Å. Any band still running 120 minutes into the search is stopped, and so is any relaxation at 180 minutes.", "Fixed settings of the denser bands in PET-OMat: up to 12 hops that still have no saddle, and may decide the easiest path or the barrier that was asked for, get such bands from two starts, and keep the lower. Those have 7 to 35 images between their ends, whatever number the run has set, and springs of 5 eV/Å². FIRE moves them whole for up to 250 steps, and only then do their top images climb, by BFGS. They are given up 220 minutes into the search, and in this potential the search's other two limits on time are 180 minutes longer than usual.", "Fixed settings of DFT's correction of a hop: it takes up to 10 quasi-Newton steps, which start from the potential's force constants and move no atom over 0.2 Å. They end once the next is predicted to change the energy by under 0.02 eV, or 0.06 after the last that is allowed, and that change is added. A saddle whose first forces reach 0.15 eV/Å (rms) is also tested by a step off it, if any step is left."], "caution": "Some of these results are doubtful; see the notes after them.", "structure": {"cell": {"a": 13.257, "b": 4.575, "c": 13.742}, "sites": [["Ba", "4c", 0.0792, 0.25, 0.1143], ["Ba", "4c", 0.181, 0.25, 0.8043], ["Ba", "4c", 0.3777, 0.25, 0.0597], ["Al", "4c", 0.1433, 0.25, 0.3624], ["Ge", "4c", 0.2976, 0.25, 0.4773], ["Ge", "4c", 0.4484, 0.25, 0.8194]], "relaxed_in": "r²SCAN", "starting_structure": "a guess, made by putting other elements into a known structure and scaling its cell"}, "values": {"barrier_eV": 0.52, "path_crosses_the_crystal": "along b", "hops_calculated_in_DFT": [{"between": "form B and form B", "atoms_move_by_Å": [2.75, 2.75], "saddle_above_the_lowest_form_eV": 0.52}, {"between": "form A and form A", "atoms_move_by_Å": [5.15, 2.12, 1.23], "saddle_above_the_lowest_form_eV": 0.6}, {"between": "form A and form B", "atoms_move_by_Å": [3.9, 1.23], "saddle_above_the_lowest_form_eV": 0.65}, {"between": "form A and form B", "atoms_move_by_Å": [3.3, 2.75, 1.23], "saddle_above_the_lowest_form_eV": 0.66}], "energy_above_the_lowest_form_eV": {"form A": 0.0, "form B": 0.16}, "neighbours_of_the_atom_that_moves_farthest": {"at_the_limiting_saddle": "3 Ge at 3.07 to 3.56 Å and 4 Ba at 3.26 to 3.63 Å", "nearest_other_atom_there": "Al at 3.78 Å", "nearest_Ge_there_had_they_not_moved": "2.98 to 3.69 Å", "nearest_Ge_when_it_is_on_its_lattice_site": "5 at 3.38 to 3.94 Å"}, "by_the_learned_potential_alone": {"barrier_without_size_correction_eV": 0.45, "energies_along_the_limiting_hop_without_size_correction_eV": [0.06, 0.19, 0.36, 0.45, 0.39, 0.21, 0.06], "limiting_hop_bows_by_Å": 0.1}}, "ground_state": {"method": "r²SCAN", "program": "dft", "energy_above_hull_meV_per_atom": 47, "magnetic_order": "ferromagnetic", "kind_of_order_is_decided_in_this_method": false}, "notes_on_the_results": {"notes": ["As the potential relaxes it in this supercell, without DFT, the interstitial can rest in several forms. Form A is a pair of Ba atoms 3.34 Å apart, in place of one on a site of Ba2. Form B, which is 0.06 eV higher, is at (0.03, 0.25, 0.91), with 4 Ge at 3.25 to 3.39 Å and 4 Ba at 3.31 to 3.37 Å. Form C, which is 0.68 eV higher, is at (0.42, 0.25, 0.26), with 3 Ge at 3.12 to 3.31 Å, 4 Ba at 3.19 to 3.31 Å and 2 Al at 3.34 to 3.72 Å.", "The barrier isn't corrected for the strain between the defect and its periodic copies, which is often worth 0.1 eV. The potential's correction, from a cell of 288 atoms (23.5 Å), wasn't applied, since not every form and saddle could be followed into that cell. With the larger cell's energies, the potential's own barrier would go from 0.45 to 0.26 eV. No elastic band was run there, and its forms and saddles were only relaxed again, so one of them may have turned into another.", "The supercell's net moment is 3.5 μB with the interstitial at rest, and 4.7 at the saddle. Each was started from one pattern of spins, and other states of the spins or orbitals, which weren't searched, could shift the barrier.", "On the potential's interstitial and saddle, r²SCAN found forces of 0.09 eV/Å (rms). Relaxing them in r²SCAN moved atoms by up to 0.15 Å. That took 1 step for the interstitial and 2 steps for the saddle.", "Of 36 candidate hops, the potential has a finished band for 32. The search dropped 2 of the 36 beforehand, for lying over about 5 eV halfway or for sliding to another resting place. With no correction for the cell's size, it has the limiting hop's top at 0.45 eV. The lowest hops that this calculation left to the potential are one from form A to form B, in which 2 atoms move together, by 2.12 and 1.42 Å, with its top at 0.15 eV; one from form B to form B, of 4.58 Å along b, at 0.79 eV; one from form A to form A, in which 4 atoms move together, by 3.64, 3.30, 2.12 and 1.23 Å, at 0.80 eV. Those with no finished band include one from form C to form C, in which 2 atoms move, by 2.74 and 2.73 Å, whose roughly relaxed middle lies at 1.50 eV.", "By the potential alone, on structures that it relaxed and with its size corrections, joining hops into one network in the ab plane takes 0.11 eV more than its own easiest path.", "Joining hops into one network in all three directions takes 1.05 eV, by a calculation that rests partly on structures which only the potential relaxed.", "In the supercell the potential has 0.45 eV for the saddle that limits its own easiest path, and on the same structures, with no atom moved, a second potential, MACE-MPA-0, has 0.41 eV.", "The remaining notes are on the crystal's structure and ground state.", "The magnetic order is undecided, since a rougher run with opposed spins, which are slight within the atomic spheres, ended near or below parallel spins and wasn't followed up. DFT often gives a metal weak moments that the real one lacks, so this one's may not be real."]}, "run_times": {"this_property": ["The learned potential PET-OMat, relaxations and nudged elastic bands for an interstitial's hops, then single points of the smaller cell in MACE-MPA-0 (73 atoms, at least 32 paths, minima and saddles relaxed again with 289 atoms): 46 min on 16 vCPUs (AMD EPYC).", "The learned potential PET-OMat, finite-difference Hessian to precondition DFT's steps, 6 runs (73 atoms): 39 to 47 s each on 4 vCPUs (AMD EPYC), summing to 4.3 min.", "r²SCAN single point, 18 runs (73 atoms, 36 k-points, spin-polarised): 10 to 60 min each on 16 vCPUs, summing to 7.5 h.", "Together these used 132 vCPU-hours."]}}